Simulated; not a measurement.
{"formula": "Ge4Se3S", "space_group": "P-1", "property": "a dopant's or impurity's charge states, levels and formation energy", "of": {"defect": "interstitial Fe"}, "series": ["Guests between the atoms in Ge4Se3S (P-1)", "Fe between the atoms in different crystals"], "results": {"r²SCAN+rVV10": {"method": {"name": "r²SCAN+rVV10 supercell at one k-point, searched from several starting structures in PBEsol, corrected for its size, and set against HSE06's band edges, with the energies of the states that are stable or nearly so from a larger supercell of 144 atoms at four k-points", "program": "VASP 6.6.1 for the supercells and the alignment of the band edges, and our DFT code for the host's permittivities, gap in HSE06 and competing phases, with our own scripts for the search, the relaxations and the size correction", "known_error": "As it's run here, against 10 measured levels of interstitials (all in Si or Ge), this method was 0.08 eV off on average, or 7% of the gap (18% at worst), where guessing mid-gap is 27% off. Any that it didn't find in the gap (2) count as at its edge. That passed our mark. The tests of the method as it's run here weren't blind: the calculation, and our rules for which values count, were refined after results on those cases had been seen, though nothing was fitted to them. Formation energies were checked only for 8 interstitial 3d metals in Si, and were 0.43 eV (16%) from measured ones on average, and mostly too low.", "formation_energies": "They are VASP's, all lowered by 0.01 eV, which is our DFT code's difference from it on single points at a charge of +1, each with its own elements. That is because VASP's PAW files here are lighter. At a charge of −2 the shifted energy still lies about 0.12 eV below our DFT code's."}, "values": {"host_band_gap_in_HSE06_eV": 1.46, "stable_charges": [2, 1, 0, -1, -2], "transition_levels": [{"charges": "+2/+1", "above_valence_band_eV": 0.46, "below_conduction_band_eV": 0.99}, {"charges": "+1/0", "above_valence_band_eV": 0.86, "below_conduction_band_eV": 0.6}, {"charges": "0/-1", "above_valence_band_eV": 0.94, "below_conduction_band_eV": 0.52}, {"charges": "-1/-2", "above_valence_band_eV": 1.02, "below_conduction_band_eV": 0.44}], "formation_energy_with_fermi_level_at_valence_band_top_eV": {"+3": 1.13, "+2": 0.87, "+1": 1.33, "0": 2.19, "-1": 3.12, "-2": 4.14}, "formation_energy_with_fermi_level_in_mid_gap_eV": 2.06, "growth_for_these_energies": {"favours_the_defect": "most", "chemical_potentials_from_elements_at_0_K_eV": {"Fe": -0.56}, "in_equilibrium_with": ["the phases into which the crystal would decompose, in its place", "elemental Ge", "solid GeS₂ from the Materials Project", "solid Fe₂GeS₄ from our own calculations"]}, "unpaired_electrons": {"+2": 4, "+1": 3, "0": 2, "-1": 1, "-2": 0}, "capture_of_a_carrier": {"check_of_the_relaxation_energy": {"method": "r²SCAN+rVV10 in VASP, on its own structures, corrected for each cell's size", "in_the_first_supercell_at_one_k_point_eV": 0.22, "in_144_atoms_with_four_k_points_eV": 0.24}, "charge_before": 0, "captures": "hole", "zero_phonon_line_eV": 0.86, "relaxation_energy_eV": 0.22, "mean_phonon_energy_meV": 24, "huang_rhys_factor": 9.1, "emission_peak_if_radiative_eV": 0.64, "emission_width_at_300_K_eV": 0.26}, "further_charges_may_be_stable": true}, "bader_charges": {"method": "Bader's partition of r²SCAN+rVV10's density in our DFT code, on VASP's structures and spins, in units of e. They are usually much smaller than formal charges.", "by_the_cell's_charge": {"+2": {"guest": 0.84, "nearest_neighbours": [{"element": "Ge", "count": 2, "mean_charge": 0.69, "in_the_perfect_crystal": 0.74}, {"element": "Se", "count": 1, "mean_charge": -0.7, "in_the_perfect_crystal": -0.68}, {"element": "S", "count": 2, "mean_charge": -0.86, "in_the_perfect_crystal": -0.86}]}, "+1": {"guest": 0.7, "nearest_neighbours": [{"element": "Ge", "count": 2, "mean_charge": 0.61, "in_the_perfect_crystal": 0.74}, {"element": "Se", "count": 1, "mean_charge": -0.7, "in_the_perfect_crystal": -0.68}, {"element": "S", "count": 2, "mean_charge": -0.9, "in_the_perfect_crystal": -0.86}]}, "0": {"guest": 0.53, "nearest_neighbours": [{"element": "Ge", "count": 2, "mean_charge": 0.55, "in_the_perfect_crystal": 0.74}, {"element": "Se", "count": 1, "mean_charge": -0.7, "in_the_perfect_crystal": -0.68}, {"element": "S", "count": 2, "mean_charge": -0.9, "in_the_perfect_crystal": -0.86}]}, "−1": {"guest": 0.31, "nearest_neighbours": [{"element": "Ge", "count": 3, "mean_charge": 0.55, "in_the_perfect_crystal": 0.74}, {"element": "Se", "count": 1, "mean_charge": -0.7, "in_the_perfect_crystal": -0.68}, {"element": "S", "count": 2, "mean_charge": -0.89, "in_the_perfect_crystal": -0.86}]}, "−2": {"guest": 0.22, "nearest_neighbours": [{"element": "Ge", "count": 3, "mean_charge": 0.49, "in_the_perfect_crystal": 0.74}, {"element": "Se", "count": 1, "mean_charge": -0.7, "in_the_perfect_crystal": -0.68}, {"element": "S", "count": 2, "mean_charge": -0.89, "in_the_perfect_crystal": -0.86}]}}}, "second_code": {"method": "Our DFT code repeated the stable states in r²SCAN+rVV10 as single points on VASP's structures and spins, with its own PAW files and its own energies of the elements. It then searched each for a lower electronic state, with the spin free and the atoms held. The structures, the band edges, any change in a larger supercell and any hydrogen-like estimate are taken from the first calculation, so those aren't checked.", "levels_above_valence_band": {"(+2/+1)": {"VASP_eV": 0.46, "dft_eV": 0.46, "difference_as_percent_of_the_gap": -0.1}, "(+1/0)": {"VASP_eV": 0.86, "dft_eV": 0.88, "difference_as_percent_of_the_gap": 1.9}, "(0/−1)": {"VASP_eV": 0.94, "dft_eV": 0.99, "difference_as_percent_of_the_gap": 3.4}, "(−1/−2)": {"VASP_eV": 1.02, "dft_eV": 1.06, "difference_as_percent_of_the_gap": 3.2}}, "formation_energy_from_the_elements_in_mid_gap": {"VASP_eV": 1.51, "dft_eV": 1.5, "difference_as_percent": -0.8}, "search_by_charge": {"+2": "It found no state more than 0.05 eV lower.", "+1": "It found no state more than 0.05 eV lower.", "0": "It found no state more than 0.05 eV lower.", "−1": "It found no state more than 0.05 eV lower.", "−2": "It found no state more than 0.05 eV lower."}}, "g0w0": {"method": "Our DFT code ran G₀W₀ from r²SCAN, without spin–orbit coupling, on the host's own cell, with a k-mesh of 3×3×2, and on the defect's closed shells, with the supercell's 64 sites and one k-point. A closed shell's quasiparticle gives the level with the atoms held, and our own code corrects that for the cell's size, taking its charge as a point. VASP's energy of the relaxation that follows is added where an electron leaves, and subtracted where one arrives. A level that takes several electrons at once is the mean of its steps. These levels weren't converged in the cell's size or checked against measurements, and a d or f level can depend strongly on the functional from which G₀W₀ starts.", "host's_gap_eV": 1.6, "levels": {"(−1/−2)": {"r²SCAN+rVV10's_level_as_percent_of_HSE06's_gap": 70, "G₀W₀'s_level_above_its_valence_band_eV": 1.13, "as_percent_of_its_gap": 71, "steps": [{"from_charge": -2, "to_charge": -1, "G₀W₀'s_level_with_the_atoms_held_eV": 0.86, "r²SCAN+rVV10's_relaxation_energy_eV": 0.25, "change_in_a_larger_supercell_eV": 0.03}]}}}}, "HSE06": {"method": {"name": "HSE06 supercell at one k-point, with the atoms relaxed from where r²SCAN+rVV10 left them after a search in PBEsol, and also from where the other hybrid did, and corrected for its size, with r²SCAN+rVV10's changes of energy in a larger supercell of 144 atoms at four k-points", "program": "Our DFT code, after the semilocal runs in VASP 6.6.1, with our own scripts for the search, the relaxations and the size correction", "known_error": "As it's run here, against 9 measured levels of interstitials (all in Si or Ge), this method was 0.13 eV off on average, or 12% of the gap (28% at worst), where guessing mid-gap is 26% off. Any that it didn't find in the gap (2) count as at its edge. That missed our pass mark, since it lacked over a fifth of the levels. It gave no value for 1 more. The tests of the method as it's run here weren't blind: the calculation, and our rules for which values count, were refined after results on those cases had been seen, though nothing was fitted to them."}, "values": {"host_band_gap_eV": 1.46, "stable_charges": [2, 1, -1], "further_charges_may_be_stable": true, "transition_levels": [{"charges": "+2/+1", "above_valence_band_eV": 0.76, "below_conduction_band_eV": 0.71}, {"charges": "+1/-1", "above_valence_band_eV": 1.18, "below_conduction_band_eV": 0.29}], "capture_of_a_carrier": {"check_of_the_relaxation_energy": {"method": "r²SCAN+rVV10 in VASP, on its own structures, corrected for each cell's size", "in_the_first_supercell_at_one_k_point_eV": 0.35, "in_144_atoms_with_four_k_points_eV": 0.38}, "charge_before": 1, "captures": "hole", "zero_phonon_line_eV": 0.76, "relaxation_energy_eV": 0.59, "mean_phonon_energy_meV": 14, "huang_rhys_factor": 41.5, "classical_barrier_to_nonradiative_capture_eV": 0.01, "emission_peak_if_radiative_eV": null, "emission_width_at_300_K_eV": null}}}, "DD-RSH-CAM": {"method": {"name": "DD-RSH-CAM supercell at one k-point, with the atoms relaxed from where r²SCAN+rVV10 left them after a search in PBEsol, and also from where the other hybrid did, and corrected for its size, with r²SCAN+rVV10's changes of energy in a larger supercell of 144 atoms at four k-points", "program": "Our DFT code, after the semilocal runs in VASP 6.6.1, with our own scripts for the search, the relaxations and the size correction", "known_error": "As it's run here, against 9 measured levels of interstitials (all in Si or Ge), this method was 0.23 eV off on average, or 20% of the gap (54% at worst), and mostly too high, where guessing mid-gap is 26% off. Any that it didn't find in the gap (2) count as at its edge. That missed our pass mark, since it lacked over a fifth of the levels. It gave no value for 1 more. The tests of the method as it's run here weren't blind: the calculation, and our rules for which values count, were refined after results on those cases had been seen, though nothing was fitted to them."}, "values": {"host_band_gap_eV": 1.41, "stable_charges": null, "transition_levels": [{"charges": "+2/-1", "above_valence_band_eV": null, "below_conduction_band_eV": null}]}}}, "formation_energy_from_the_elements_in_mid_gap": {"about": "The guest comes from its element at 0 K, and any atom that it replaces returns to its own, so no compound limits their chemical potentials. The Fermi level is in the middle of HSE06's gap, and each method has its own lowest charge there. The elements have r²SCAN's structures and magnetic orders in each method, but for weak moments and moves worth under 0.05 eV, and any change that r²SCAN found in a larger supercell is added in each. Unless it's noted otherwise, the r²SCAN and rev-vdW-DF2 values are VASP's, shifted by our DFT code's difference from it on single points in r²SCAN. The HSE06 value comes from the same code and supercells as its levels, with no dispersion forces. The rev-vdW-DF2 value comes from single points in VASP on r²SCAN's structures and spins, at each charge within 0.5 eV of the lowest in r²SCAN. HSE06's and rev-vdW-DF2's formation energies haven't been checked against measurements. The charge in mid-gap is +1 in r²SCAN+rVV10, +2 in HSE06, −1 in rev-vdW-DF2. HSE06's value rests on elemental Fe, and a hybrid is poorly suited to a magnetic metal.", "r²SCAN+rVV10": {"program": "VASP, shifted towards our DFT code", "charge": 1, "energy_eV": 1.5}, "HSE06": {"program": "our DFT code", "charge": 2, "energy_eV": 1.04, "by_charge_with_fermi_level_at_valence_band_top_eV": {"+1": 0.33, "−1": 2.69}}, "rev-vdW-DF2": {"program": "VASP, shifted towards our DFT code", "charge": -1, "energy_eV": 1.55}}, "explaining_quantities": {"about": "These are for the first supercell, and the charges that came out stable, except those whose energy is only an estimate. Each functional relaxes from the last one's structure, and stops once it's predicted to gain under 8 meV more (16 in r²SCAN, after its first step), so distances may be a few hundredths of an Å off its own minimum, or still the last one's. One k-point can split bonds that should be equal, by as much as 6% for a soft centre in a narrow gap, and so a splitting of that size doesn't show a real distortion. A guest's move off its site may be false too. Orbitals are Kohn–Sham ones at the supercell's one k-point, which misses the band edges, and count from that functional's own valence-band top with no correction for the cell's charge, so they aren't transition levels. The nearest atoms needn't all be bonded.", "host_band_edges_on_r²SCAN+rVV10's_structure_with_the_mean_potentials_aligned": {"r²SCAN+rVV10": {"valence_band_top_eV": 0.0, "conduction_band_bottom_eV": 1.1}, "HSE06": {"valence_band_top_eV": -0.16, "conduction_band_bottom_eV": 1.3}}, "host_static_permittivity_in_r²SCAN_principal_values": [17.0, 17.6, 21.9], "r²SCAN+rVV10": {"moments_and_shares": "within VASP's atomic spheres", "by_charge": {"+2": {"nearest_atoms_Å": {"S": [2.23, 2.31], "Ge": [2.48, 2.69, 2.77], "Se": [2.58]}, "largest_move_of_a_host_atom_Å": 0.84, "the_cell's_moment_μB": 4, "moment_on_the_guest_μB": 3.15, "highest_filled_orbital": {"eV": -0.14, "percent_on_the_guest": 7}, "lowest_empty_orbital": {"eV": 0.59, "percent_on_the_guest": 62}}, "+1": {"nearest_atoms_Å": {"S": [2.24, 2.33], "Ge": [2.49, 2.52], "Se": [2.49]}, "largest_move_of_a_host_atom_Å": 0.37, "the_cell's_moment_μB": 3, "moment_on_the_guest_μB": 2.8, "highest_filled_orbital": {"eV": 0.16, "percent_on_the_guest": 71}, "lowest_empty_orbital": {"eV": 0.99, "percent_on_the_guest": 49}}, "0": {"nearest_atoms_Å": {"S": [2.19, 2.36], "Ge": [2.36, 2.48], "Se": [2.47]}, "the_cell's_moment_μB": 2, "moment_on_the_guest_μB": 2.26, "highest_filled_orbital": {"eV": 0.52, "percent_on_the_guest": 68}, "lowest_empty_orbital": {"eV": 1.18, "percent_on_the_guest": 17}}, "-1": {"nearest_atoms_Å": {"S": [2.25, 2.51], "Ge": [2.3, 2.32, 2.32], "Se": [2.57]}, "largest_move_of_a_host_atom_Å": 1.1, "the_cell's_moment_μB": 1, "moment_on_the_guest_μB": 0.89, "highest_filled_orbital": {"eV": 0.13, "percent_on_the_guest": 15}, "lowest_empty_orbital": {"eV": 0.93, "percent_on_the_guest": 38}}, "-2": {"nearest_atoms_Å": {"S": [2.21, 2.53], "Ge": [2.27, 2.3, 2.31], "Se": [2.56]}, "largest_move_of_a_host_atom_Å": 1.15, "the_cell's_moment_μB": 0, "highest_filled_orbital": {"eV": 0.34, "percent_on_the_guest": 34}, "lowest_empty_orbital": {"eV": 1.25, "percent_on_the_guest": 10}}}}, "HSE06": {"moments_and_shares": "Hirshfeld's and Voronoi's, in our DFT code", "by_charge": {"+2": {"nearest_atoms_Å": {"S": [2.28, 2.39], "Ge": [2.5, 2.7], "Se": [2.6]}, "largest_move_of_a_host_atom_Å": 0.79, "the_cell's_moment_μB": 4, "moment_on_the_guest_μB": 3.4, "highest_filled_orbital": {"eV": -0.16, "percent_on_the_guest": 1}, "lowest_empty_orbital": {"eV": 1.42, "percent_on_the_guest": 24}}, "+1": {"nearest_atoms_Å": {"S": [2.25, 2.37], "Se": [2.52], "Ge": [2.54, 2.57]}, "largest_move_of_a_host_atom_Å": 0.4, "the_cell's_moment_μB": 3, "moment_on_the_guest_μB": 2.99, "highest_filled_orbital": {"eV": 0.0, "percent_on_the_guest": 32}, "lowest_empty_orbital": {"eV": 1.49, "percent_on_the_guest": 4}}, "-1": {"nearest_atoms_Å": {"S": [2.28, 2.7], "Ge": [2.48, 2.55, 2.62], "Se": [2.69]}, "largest_move_of_a_host_atom_Å": 1.22, "the_cell's_moment_μB": 3, "moment_on_the_guest_μB": 3.2, "highest_filled_orbital": {"eV": 0.63, "percent_on_the_guest": 9}, "lowest_empty_orbital": {"eV": 1.48, "percent_on_the_guest": 3}}}}, "DD-RSH-CAM": {"moments_and_shares": "Hirshfeld's and Voronoi's, in our DFT code", "by_charge": {"+2": {"is_settled": false, "nearest_atoms_Å": {"S": [2.34, 2.42], "Ge": [2.54, 2.77], "Se": [2.61]}, "largest_move_of_a_host_atom_Å": 0.78, "the_cell's_moment_μB": 4, "moment_on_the_guest_μB": 3.66, "highest_filled_orbital": {"eV": -0.14, "percent_on_the_guest": 0}, "lowest_empty_orbital": {"eV": 1.46, "percent_on_the_guest": 3}}, "-1": {"is_settled": false, "nearest_atoms_Å": {"S": [2.33, 2.71], "Ge": [2.55, 2.65, 2.66], "Se": [2.71]}, "largest_move_of_a_host_atom_Å": 1.2, "the_cell's_moment_μB": 3, "moment_on_the_guest_μB": 3.54, "highest_filled_orbital": {"eV": 0.56, "percent_on_the_guest": 8}, "lowest_empty_orbital": {"eV": 1.42, "percent_on_the_guest": 2}}}}}, "structure": {"host": {"relaxed_in": "r²SCAN+rVV10", "relaxed_by": "our DFT code", "cell": {"a": 5.879, "b": 5.879, "c": 11.485, "alpha": 101.76, "beta": 102.22, "gamma": 100.71}, "sites": [["Ge", "2i", 0.1277, 0.246, 0.1248], ["Ge", "2i", 0.2418, 0.616, 0.6208], ["Ge", "2i", 0.2437, 0.8702, 0.3798], ["Ge", "2i", 0.3627, 0.2547, 0.8678], ["Se", "2i", 0.2075, 0.697, 0.1512], ["Se", "2i", 0.2975, 0.8064, 0.8498], ["Se", "2i", 0.3033, 0.2989, 0.3545], ["S", "2i", 0.1889, 0.2112, 0.6502]], "starting_structure": "an ordered model of a disordered alloy, made by putting other elements into a structure from the Materials Project or the Crystallography Open Database and relaxing it with the learned potential PET-OMat"}, "defect_in_r²SCAN+rVV10": {"supercell_vectors_Å": [[-11.759, 0.017, -0.021], [3.539, -2.952, -10.849], [-3.71, -11.548, 0.007]], "the_16_nearest_atoms_from_the_guest_by_charge_Å": {"+2": [["S", 0.57, -0.22, 2.15], ["S", -0.37, -1.83, -1.35], ["Ge", -1.5, 1.58, -1.19], ["Se", 1.95, 1.06, -1.31], ["Ge", -1.88, -0.72, 1.78], ["Ge", 2.14, -1.47, -0.98], ["Ge", 0.54, 2.19, 1.75], ["Se", -1.04, 1.08, -3.59], ["Se", -1.73, -3.23, 1.98], ["Ge", -0.92, -1.45, -3.8], ["Ge", -3.87, -1.46, -0.92], ["Se", -2.81, 2.55, 1.94], ["Se", -3.93, 1.09, -1.25], ["Ge", 1.64, -3.65, 1.67], ["S", -1.48, 3.91, -1.32], ["Ge", -0.39, -4.3, -0.83]], "+1": [["S", 0.99, 1.72, 1.04], ["S", -0.27, 0.03, -2.32], ["Ge", -2.11, 1.19, 0.56], ["Se", -1.85, -1.31, 1.03], ["Ge", 1.65, -1.68, 0.9], ["Ge", 2.14, 0.49, -2.04], ["Ge", -0.3, -2.4, -2.02], ["Se", 1.21, -1.21, 3.32], ["Ge", 1.17, 1.37, 3.43], ["Se", -2.21, 1.63, 3.07], ["Ge", -1.31, -1.61, 3.6], ["Ge", 0.64, 4.08, 0.61], ["Ge", -1.43, 3.49, -1.91], ["Se", 1.95, 3.02, -2.26], ["Ge", 4.03, 1.37, 0.72], ["Ge", -3.89, 0.55, -1.92]], "0": [["S", 1.09, 1.62, 0.98], ["Ge", -2.06, 1.09, 0.38], ["S", -0.23, -0.1, -2.35], ["Se", -1.8, -1.43, 0.92], ["Ge", 1.62, -1.71, 0.75], ["Ge", 2.13, 0.37, -2.08], ["Ge", -0.24, -2.49, -2.08], ["Se", 1.21, -1.29, 3.2], ["Ge", 1.19, 1.28, 3.38], ["Se", -2.18, 1.56, 2.93], ["Ge", 0.68, 3.95, 0.55], ["Ge", -1.31, -1.67, 3.48], ["Ge", -1.42, 3.42, -1.98], ["Se", 1.95, 2.92, -2.33], ["Ge", 4.03, 1.32, 0.65], ["Se", 4.08, -1.26, 0.89]], "-1": [["S", -1.23, 1.1, -1.53], ["Ge", 1.88, 0.79, -1.06], ["Ge", 1.41, -1.21, 1.39], ["Ge", -0.53, -1.92, -1.19], ["S", 0.28, 1.99, 1.51], ["Se", -1.91, -0.66, 1.59], ["Ge", -2.18, 1.89, 1.42], ["Se", 1.03, -0.75, 3.84], ["Ge", -3.72, 0.89, -1.31], ["Se", 2.86, -2.39, -1.62], ["Se", -3.04, -2.26, -1.63], ["Se", 1.71, 3.42, -1.57], ["S", 1.43, -3.58, 1.57], ["Ge", -1.1, 0.95, -3.93], ["Se", 3.88, -0.9, 1.42], ["Se", 2.2, 0.57, -3.6]], "-2": [["S", -1.21, 1.09, -1.49], ["Ge", 1.87, 0.75, -1.04], ["Ge", -0.4, -2.04, -0.98], ["Ge", 1.4, -1.21, 1.38], ["S", 0.32, 1.97, 1.55], ["Se", -1.89, -0.66, 1.6], ["Ge", -2.15, 1.88, 1.45], ["Ge", -3.7, 0.86, -1.3], ["Se", 1.03, -0.78, 3.84], ["Se", -3.02, -2.25, -1.58], ["Se", 2.87, -2.43, -1.6], ["Se", 1.73, 3.39, -1.55], ["Ge", -1.07, 0.92, -3.88], ["S", 1.42, -3.59, 1.57], ["Ge", -1.49, 3.71, -1.35], ["Se", 2.22, 0.53, -3.58]]}}}, "notes": {"on all the methods": ["Charges from +4 to −2 were calculated, in a supercell of 64 atoms whose images lie 11.8 Å apart. There, at one mean-value k-point, away from Γ, VASP relaxed 272 defect structures with PBEsol, and then, with r²SCAN+rVV10, the best at each charge that the defect held. A relaxation stops, often at its first step in the second functional, once it is predicted to gain under 4 meV more in the first or 8 meV in the second (16 after its first step), and that gain is counted. One that runs out of steps may have up to 50 meV left. The size correction (after Kumagai and Oba) uses a static permittivity of 17 to 22 by axis. Of the structures in PBEsol, 144 began from random places, at charges of +3, +2, +1, 0, −1 and −2, and two of these came to no usable end. An earlier best structure at each such charge was also relaxed further in PBEsol, towards a tolerance of 0.2 meV. Where PBEsol left other forms near the best there, the lowest few were relaxed in r²SCAN+rVV10 too. Last, six in PBEsol began from the best structure of a nearby charge. That stage, with its finds carried to nearby charges, lowered the first supercell's own state by 0.06 eV at +1, 0.26 eV at 0, 0.15 eV at −1 and 0.23 eV at −2. Since the first supercell's size can decide between close structures, two more of them, at charges of +2 and +1, were relaxed in r²SCAN+rVV10 in a larger one too. No clearly lower state came of that.", "Only its likeliest places and some random ones were calculated, so a lower one may have been missed.", "A guest that takes a host atom's site, and leaves that atom between the others, can count as this defect too, but the search often misses such forms. The values aren't compared with those of the two as separate defects, which may cost less.", "Only the nearest neighbours are listed, so longer bonds may be left out.", "Every value leaves out spin–orbit coupling, which in r²SCAN+rVV10 hardly changes the host's gap.", "The host was relaxed with its symmetry kept. On a coarser k-mesh that both codes took, VASP's gap with the supercell's PAW files differs from our DFT code's in HSE06 by −0.006 eV (−0.4%), and in DD-RSH-CAM by +0.026 eV (+1.8%).", "DD-RSH-CAM's share of exact exchange comes from the electronic permittivity in r²SCAN, and wasn't made self-consistent. Fitted to the screening in the random-phase approximation on r²SCAN's bands, its inverse range is 1.24 Å⁻¹.", "The search can still miss a lower structure. In 91 settled defects of a random sample, twelve further random starting structures at each charge that they held lowered the least energy at some Fermi level by over 0.1 eV in 11, in r²SCAN's first supercell. The median of those falls was 0.4 eV (17% of the gap), and the largest 1.9 eV. Counting unstable charges too, 27 of 424 states fell by over 0.1 eV. This record's search had one more round than was tested there, and how often that still misses a structure wasn't measured.", "At a charge of +1, 0, −1 and −2, the search's last stage replaced its earlier state, for a gain of under 0.5 eV. That earlier state could still be the lower in a larger supercell or a hybrid.", "To scale any error here, 0.1 eV is 6.9% of this crystal's gap in HSE06. The tests and other runs of ours that the methods' notes cite mostly used earlier builds of the programs."], "on r²SCAN+rVV10": ["At a charge of +3, HSE06's search found another spin lower, by up to 0.73 eV. That may not have been run or counted in r²SCAN, so its energy there may be too high, and a level wrong or missing.", "Aligned by the mean electrostatic potential, HSE06's valence-band top lies 0.16 eV below r²SCAN+rVV10's, and its conduction-band bottom 0.19 eV above r²SCAN+rVV10's, whose gap is 1.10 eV with the supercell's settings. Unless it is said below, a deep level stays put while those edges move, so its depth changes by that edge's shift.", "With r²SCAN+rVV10, VASP also relaxed the states that are stable or nearly so in a larger supercell, of 144 atoms whose images lie 15.6 Å apart, and corrected them likewise. That changed their energies by −0.05 eV at +3, −0.06 eV at +2, +0.03 eV at +1, +0.06 eV at 0, +0.06 eV at −1 and +0.09 eV at −2. In that cell they and the perfect crystal were last relaxed with four k-points in place of one, which by itself changed their energies by up to 0.04 eV. The results include those changes, while the structures and the relaxation that follows a capture are the first cell's. Any other charge takes the change of the nearest one that was repeated. Counting from the valence-band top, the first cell alone gave (+2/+1) at 0.38 eV; (+1/0) at 0.83 eV; (0/−1) at 0.93 eV; (−1/−2) at 0.99 eV.", "At a charge of +2, with four unpaired electrons and 86% of the atoms' spin on one Fe, it has 2 S at 2.23 to 2.31 Å, 2 Ge at 2.48 to 2.69 Å and 1 Se at 2.58 Å, and one Ge atom has moved 0.8 Å away from it. At a charge of +1, with three unpaired electrons and 91% of the atoms' spin on one Fe, it has 2 S at 2.24 to 2.33 Å, 2 Ge at 2.49 to 2.52 Å and 1 Se at 2.49 Å. At a charge of 0, with two unpaired electrons and 88% of the atoms' spin on one Fe, it has 2 S at 2.19 to 2.36 Å, 2 Ge at 2.36 to 2.48 Å and 1 Se at 2.47 Å. At a charge of −1, with one unpaired electron and 68% of the atoms' spin on one Fe, it has 2 S at 2.25 to 2.51 Å, 3 Ge at 2.31 Å and 1 Se at 2.57 Å, and one Ge atom has moved 1.1 Å off its site. At a charge of −2, it has 2 S at 2.21 to 2.53 Å, 3 Ge at 2.27 to 2.31 Å and 1 Se at 2.56 Å, and one Ge atom has moved 1.1 Å off its site.", "These energies put the crystal 31 meV per atom above its competing phases of other formulas, so it is taken as level with them, which narrows the chemical potentials' range or fixes them. From its element at 0 K, whatever else that would form, it costs 0.56 eV less.", "At a charge of 0 the defect can capture a hole from the valence-band top, which frees 0.86 eV. The atoms then move, by 2.7 amu^½ Å in mass-weighted distance, and give 0.22 eV to phonons, so the emission peaks at 0.64 eV. Of that relaxation, 0.06 eV is the correction for the cell's size, mostly for the ions' polarisation beyond it. The motion and its forces are only those within the cell. By the forces that set off that motion, the phonons' mean energy is 24 meV, and so the Huang–Rhys factor is 9.1. That makes the band 0.17 eV wide at half its height in the cold, and 0.26 eV at 300 K. The two states' parabolas cross 0.48 eV up, which is the classical barrier to capture without light. Any error in HSE06's gap passes into these energies. Stiff modes rule the phonons' mean energy, so the Huang–Rhys factor is a lower bound. This isn't the light of a transition within Fe's own d or f shells, which wasn't calculated. In our tests of an earlier version of this method in GaN, emission peaks were 0.15 to 0.9 eV too low, or 4 to 26% of its gap.", "Where Fe has a partly filled d or f shell, its levels are less sure, since r²SCAN misplaces such a shell.", "With the Fermi level at the valence-band top, the formation energy is 2.49 eV at a charge of +4. By these runs that charge is never stable, and in a larger cell the defect may not keep it.", "The charges 0 and −1 are stable by 0.04 eV at most, which is within this method's error, so they may not all be stable.", "The chemical potentials rest on energies at 0 K in r²SCAN+rVV10, by our DFT code, of the elements, the host and any competing phases, each relaxed within its symmetry and searched for lower magnetic states in small cells. Those phases were picked from lists of known and predicted crystals by earlier calculations and learned potentials' estimates, so one may have been missed. Unmeasured cells that seem to be only the host with a little of the guest weren't counted."], "on HSE06": ["Our DFT code then relaxed the perfect cell and 14 of the defect's structures in HSE06, on the same lattice but without dispersion forces. The perfect cell's atoms moved by up to 0.02 Å, which gained 0.02 eV, and the defect's structures were given the same moves beforehand. The valence-band top and the gap of 1.47 eV are HSE06's by our DFT code for the crystal's own cell, whose atoms were relaxed likewise, but on a k-mesh and with its symmetry kept. That widened the gap by 0.01 eV.", "At each structure's end our DFT code searched for a lower electronic state, with the net spin free. The atoms were held in that search, so it can miss a state that is lower only once they have moved. At a charge of +3 the state that counts is that search's, with three unpaired electrons, and lies 0.73 eV below the state with one unpaired electron from which the search began, which is part of its gain on relaxing.", "At a charge of +1 the defect was also relaxed from the structure and spin that it has in DD-RSH-CAM, which gave no clearly lower state that it holds tightly. At a charge of −1 the defect was also relaxed from the structure and spin that it has in DD-RSH-CAM, which gave the state that counts, whose gain on relaxing is from there.", "With r²SCAN+rVV10, VASP also relaxed the states that are stable or nearly so in a larger supercell, of 144 atoms whose images lie 15.6 Å apart, and corrected them likewise. That changed their energies by −0.05 eV at +3, −0.06 eV at +2, +0.03 eV at +1, +0.06 eV at 0, +0.06 eV at −1 and +0.09 eV at −2. In that cell they and the perfect crystal were last relaxed with four k-points in place of one, which by itself changed their energies by up to 0.04 eV. HSE06 wasn't run in that cell, and its energies at those charges are given the same changes. Any other charge takes the change of the nearest one that was repeated.", "As the Fermi level rises through the gap, the defect's charge goes from +2 to +1, then −1. (+2/+1) lies 0.76 eV above the valence-band top and 0.71 eV below the conduction-band bottom. (+1/−1) lies 1.18 eV above the valence-band top and 0.29 eV below the conduction-band bottom. It takes more than one electron at once, but there the charge 0 lies 0.01 eV higher, so near that a negative U isn't shown.", "Counting from the valence-band top, the study from r²SCAN+rVV10's energies, in HSE06's gap of 1.46 eV on r²SCAN's structure, has (+2/+1) at 0.46 eV; (+1/0) at 0.86 eV; (0/−1) at 0.94 eV; (−1/−2) at 1.02 eV.", "At a charge of +2, with four unpaired electrons and 85% of the atoms' spin on one Fe, it has 2 S at 2.28 to 2.39 Å, 2 Ge at 2.50 to 2.70 Å and 1 Se at 2.60 Å, and one Ge atom has moved 0.8 Å away from it. At a charge of +1, with three unpaired electrons and 88% of the atoms' spin on one Fe, it has 2 S at 2.25 to 2.37 Å, 1 Se at 2.52 Å and 2 Ge at 2.54 to 2.57 Å. At a charge of −1, with three unpaired electrons and 80% of the atoms' spin on one Fe, it has 2 S at 2.28 to 2.70 Å, 3 Ge at 2.48 to 2.62 Å and 1 Se at 2.69 Å, and one Ge atom has moved 1.2 Å off its site.", "In HSE06 some of the charge is in a band at a charge of +4, so that state is left out.", "The defect's own relaxation in HSE06 gained 0.77 eV at +3, 0.12 eV at +2, 0.04 eV at +1, 0.05 eV at 0, 0.07 eV at −1 and 0.05 eV at −2.", "At a charge of +1 the defect can capture a hole from the valence-band top, which frees 0.76 eV. The atoms then move, by 9.0 amu^½ Å in mass-weighted distance, and give 0.59 eV to phonons, so the emission peaks at 0.17 eV. Of that relaxation, 0.13 eV is the correction for the cell's size, mostly for the ions' polarisation beyond it. The motion and its forces are only those within the cell. By the forces that set off that motion, the phonons' mean energy is 14 meV, and so the Huang–Rhys factor is 41. That makes the band 0.21 eV wide at half its height in the cold, and 0.41 eV at 300 K. The two states' parabolas cross 0.01 eV up, which is the classical barrier to capture without light. Any error in HSE06's gap passes into these energies. Stiff modes rule the phonons' mean energy, so the Huang–Rhys factor is a lower bound. This isn't the light of a transition within Fe's own d or f shells, which wasn't calculated. By these energies so much of what the capture frees goes to phonons that it would hardly give light, so its peak and width are only for information. This hybrid's light, as it's calculated here, wasn't checked against measurement.", "Where Fe has a partly filled d or f shell, its levels are less sure, since its starting structures and spins come from semilocal functionals, and a hybrid too can misplace such a shell."], "on DD-RSH-CAM": ["Our DFT code then relaxed the perfect cell and 16 of the defect's structures in DD-RSH-CAM, on the same lattice but without dispersion forces. The perfect cell's atoms moved by up to 0.02 Å, which gained 0.01 eV, and the defect's structures were given the same moves beforehand. The valence-band top and the gap of 1.41 eV are DD-RSH-CAM's by our DFT code for the crystal's own cell, whose atoms were relaxed likewise, but on a k-mesh and with its symmetry kept. That hardly changed the gap. DD-RSH-CAM's share of exact exchange falls from 100% at short range to 8% at long range, which is the inverse of the crystal's electronic permittivity, and is half way between at 0.4 Å.", "At each structure's end our DFT code searched for a lower electronic state, with the net spin free. The atoms were held in that search, so it can miss a state that is lower only once they have moved. At a charge of −1 the state that counts is that search's, with three unpaired electrons, and lies 0.49 eV below the state with one unpaired electron from which the search began, which is part of its gain on relaxing. At a charge of −2 the state that counts is that search's, with four unpaired electrons, and lies 2.22 eV below the state with no net spin from which the search began, which is part of its gain on relaxing.", "At a charge of +1 the defect was also relaxed from the structure and spin that it has in HSE06, which gave no clearly lower state that it holds tightly. At a charge of 0 the defect was also relaxed from the structure and spin that it has in HSE06, which gave no clearly lower state that it holds tightly. At a charge of −1 the defect was also relaxed from the structure and spin that it has in HSE06, which gave no clearly lower state that it holds tightly. At a charge of −2 the defect was also relaxed from the structure and spin that it has in HSE06, which gave no clearly lower state that it holds tightly.", "With r²SCAN+rVV10, VASP also relaxed the states that are stable or nearly so in a larger supercell, of 144 atoms whose images lie 15.6 Å apart, and corrected them likewise. That changed their energies by −0.05 eV at +3, −0.06 eV at +2, +0.03 eV at +1, +0.06 eV at 0, +0.06 eV at −1 and +0.09 eV at −2. In that cell they and the perfect crystal were last relaxed with four k-points in place of one, which by itself changed their energies by up to 0.04 eV. DD-RSH-CAM wasn't run in that cell, and its energies at those charges are given the same changes. Any other charge takes the change of the nearest one that was repeated.", "As the Fermi level rises through the gap, the defect's charge seems to go from +2 to −1. (+2/−1) isn't settled: at a charge of 0, a further electron may well be held like the one before it, but this method can't show by how much. The charge of −1 may not be stable at all, since the state at a charge of 0 may lie lower.", "Counting from the valence-band top, the study from r²SCAN+rVV10's energies, in HSE06's gap of 1.5 eV, has (+2/+1) at 0.46 eV; (+1/0) at 0.86 eV; (0/−1) at 0.94 eV; (−1/−2) at 1.02 eV. That puts (+2/+1) 0.99 eV, (+1/0) 0.60 eV, (0/−1) 0.52 eV and (−1/−2) 0.44 eV below HSE06's conduction-band bottom.", "At a charge of +2, with four unpaired electrons and 91% of the atoms' spin on one Fe, it has 2 S at 2.34 to 2.42 Å, 2 Ge at 2.54 to 2.77 Å and 1 Se at 2.61 Å, and one Ge atom has moved 0.8 Å away from it. At a charge of −1, with three unpaired electrons and 81% of the atoms' spin on one Fe, it has 2 S at 2.33 to 2.71 Å, 3 Ge at 2.55 to 2.66 Å and 1 Se at 2.71 Å, and one Ge atom has moved 1.2 Å off its site.", "In DD-RSH-CAM some of the charge is in a band at a charge of +4 and 0, so those are left out.", "The defect's own relaxation in DD-RSH-CAM gained 0.12 eV at +3, 0.27 eV at +2, 0.22 eV at +1, 1.75 eV at −1 and 2.64 eV at −2.", "The following capture's numbers are only for information, and aren't settled, since one of its two states isn't counted as stable. At a charge of +1 the defect can capture a hole from the valence-band top, which frees 1.08 eV. The atoms then move, by 9.5 amu^½ Å in mass-weighted distance, and give 0.60 eV to phonons, so the emission peaks at 0.48 eV. Of that relaxation, 0.12 eV is the correction for the cell's size, mostly for the ions' polarisation beyond it. The motion and its forces are only those within the cell. By the forces that set off that motion, the phonons' mean energy is 14 meV, and so the Huang–Rhys factor is 42. That makes the band 0.22 eV wide at half its height in the cold, and 0.42 eV at 300 K. The two states' parabolas cross 0.10 eV up, which is the classical barrier to capture without light. Any error in DD-RSH-CAM's gap passes into these energies. This capture is at the level (+2/+1), 1.08 eV above the valence-band top and 0.34 eV below the conduction-band bottom. That isn't among the levels above, since the state at a charge of +1 misses being stable by 0.01 eV where it comes nearest. In that state, with three unpaired electrons and 84% of the atoms' spin on one Fe, it has 2 S at 2.31 to 2.41 Å, 1 Se at 2.57 Å and 2 Ge at 2.66 Å.", "Where Fe has a partly filled d or f shell, its levels are less sure, since its starting structures and spins come from semilocal functionals, and a hybrid too can misplace such a shell.", "These further numbers aren't settled. A state at a charge of 0 isn't counted, since some of the charge is in a band. If it is counted, then by DD-RSH-CAM's own states, at +4, +3, +2, +1, 0, −1 and −2, (+2/−1) lies 0.34 eV below the conduction-band bottom, and the metastable (+1/0) lies 0.16 eV below the conduction-band bottom. The energy of so spread an electron depends on the cell. At its one k-point, the perfect crystal's lowest empty level lies 0.14 eV above the conduction-band bottom, and the electron gains up to 0.13 eV by exchange with itself."]}, "run_times": ["HSE06 single point, with a search for lower states, in our DFT code, 2 runs (64 to 65 atoms): 454 to 1,712 s each on 8 vCPUs (AMD EPYC, Intel Xeon).", "HSE06 relaxation, with a search for lower states, in our DFT code, 17 runs (64 to 65 atoms): 759 to 10,589 s each on 8 vCPUs (AMD EPYC, Intel Xeon).", "HSE06 band edges of the host in our DFT code, 2 runs (16 atoms): 51 to 62 s each on 16 vCPUs (AMD EPYC, Intel Xeon).", "HSE06 relaxation of the host's own cell in our DFT code (16 atoms): 236 s on 8 vCPUs (Intel Xeon).", "DD-RSH-CAM single point, with a search for lower states, in our DFT code, 2 runs (64 to 65 atoms): 1,006 to 1,651 s each on 8 vCPUs (AMD EPYC, Intel Xeon).", "DD-RSH-CAM relaxation, with a search for lower states, in our DFT code, 19 runs (64 to 65 atoms): 456 to 32,081 s each on 8 vCPUs (AMD EPYC, Intel Xeon).", "DD-RSH-CAM band edges of the host in our DFT code, 2 runs (16 atoms): 79 to 171 s each on 16 vCPUs (AMD EPYC, Intel Xeon).", "DD-RSH-CAM relaxation of the host's own cell in our DFT code (16 atoms): 495 s on 8 vCPUs (Intel Xeon).", "HSE06 single point of a reference in our DFT code (1 atoms): 43 s on 8 vCPUs (AMD EPYC).", "r²SCAN+rVV10 single point, with a search for lower states, in our DFT code, 6 runs (64 to 65 atoms): 70 to 661 s each on 8 vCPUs (AMD EPYC, Intel Xeon).", "r²SCAN+rVV10 single point of a reference in our DFT code (1 atoms): 4 s on 8 vCPUs (AMD EPYC).", "G₀W₀ of the host in our DFT code (16 atoms): 325 s on 16 vCPUs (Intel Xeon).", "G₀W₀ of a doped supercell in our DFT code (65 atoms): 97 s on 16 vCPUs (AMD EPYC)."]}